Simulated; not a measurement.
{"formula": "C14H13N3O", "space_group": "P2_1", "property": "orbital make-up of the electronic states", "method": {"name": "r²SCAN+rVV10, with Löwdin's projections of the states", "program": "our DFT code", "known_error": "In our tests on 61 crystals, our DFT code and VASP agreed within 0.05 eV on a centre and 1 point on a share nine times in ten, but another choice of orbitals often changes a share by 10 to 60% of itself, and typically moves a centre by 0.1 eV, or by 0.3 for an early metal's d and 0.7 for a metal's p."}, "notes": ["Our DFT code projects the states on free atoms' orbitals, made orthogonal by Löwdin's method, and our own script averages over energy, so counts and shares are approximate.", "A shell's centre is the mean energy of the middle 80% of its filled states, over all its element's atoms, and its marks are the means around their 10% and 90% points. Its count includes its share of the bonds, so a formally empty shell has one too.", "What a shell has below the lowest energy that is counted, as in the 2s bands of N, O and F, is left out, so its count can be short.", "Energies are from the valence-band top, and states are counted down to −12 eV. A shell may have gaps between its marks, so its centre is a mean and needn't be a level. Weight in a distant band can pull a mark far out, and the centre too.", "The shares of the highest filled and the lowest empty state are means over any states that are degenerate with them. Those within 0.3 eV can differ, since a flatter band nearby can outweigh that state.", "The rest of the states lies in shells that aren't named, such as most elements' outer s, or in no orbital, as between the atoms.", "The remaining notes are on the crystal's structure and ground state.", "In a crystal of molecules, the gap in r²SCAN+rVV10 was typically 35 to 45% narrower than by G₀W₀ in our tests."], "caution": "The crystal's structure or ground state is in some doubt; see the notes after the results.", "values": {"filled_shells": {"C 2p": {"electrons_per_atom": 2.8, "centre_eV": -4.96, "lower_mark_eV": -9.3, "upper_mark_eV": -1.2}, "H 1s": {"electrons_per_atom": 0.7, "centre_eV": -5.58, "lower_mark_eV": -9.8, "upper_mark_eV": -3.0}, "O 2p": {"electrons_per_atom": 4.1, "centre_eV": -4.7, "lower_mark_eV": -8.3, "upper_mark_eV": -1.1}, "N 2p": {"electrons_per_atom": 3.1, "centre_eV": -4.71, "lower_mark_eV": -9.9, "upper_mark_eV": -1.3}}, "shares_within_0.3_eV_of_the_valence_band_top_percent": {"C 2p": 68, "O 2p": 22, "H 1s": 6, "N 2p": 3, "the rest": 1}, "shares_within_0.3_eV_of_the_conduction_band_bottom_percent": {"C 2p": 52, "N 2p": 43, "the rest": 4}, "shares_of_the_highest_filled_state_percent": {"C 2p": 69, "O 2p": 22, "H 1s": 6, "N 2p": 2, "the rest": 1}, "shares_of_the_lowest_empty_state_percent": {"C 2p": 57, "N 2p": 39, "the rest": 4}}, "structure": {"cell": {"a": 6.194, "b": 9.009, "c": 10.614, "beta": 103.32}, "sites": [["C", "2a", 0.082, 0, 0.1608], ["C", "2a", -0.0429, 0.5381, 0.9698], ["C", "2a", -0.0062, 0.6181, 0.4655], ["C", "2a", 0.0749, 0.4109, 0.8005], ["C", "2a", 0.0951, 0.5921, 0.3621], ["C", "2a", 0.1465, 0.4907, 0.0569], ["C", "2a", 0.2838, 0.0575, 0.2542], ["C", "2a", 0.1044, 0.7103, 0.5624], ["C", "2a", 0.2642, 0.36, 0.8876], ["C", "2a", 0.3037, 0.4006, 0.018], ["C", "2a", 0.3031, 0.6568, 0.3587], ["C", "2a", 0.368, 0.7595, 0.9286], ["C", "2a", 0.3129, 0.7743, 0.56], ["C", "2a", 0.4157, 0.7486, 0.46], ["H", "2a", 0.1663, 0.0703, 0.534], ["H", "2a", 0.1579, 0.1079, 0.9942], ["H", "2a", 0.0502, 0.3807, 0.6992], ["H", "2a", 0.2847, 0.0252, 0.3532], ["H", "2a", 0.0299, 0.7376, 0.6424], ["H", "2a", 0.2406, 0.7359, 0.8421], ["H", "2a", 0.4367, 1.0152, 0.2322], ["H", "2a", 0.2927, 0.1785, 0.25], ["H", "2a", 0.2927, 0.8099, 1.0018], ["H", "2a", 0.4527, 0.6573, 0.9672], ["H", "2a", 0.3793, 0.2883, 0.8535], ["H", "2a", 0.4264, 0.2993, 0.5423], ["H", "2a", 0.3912, 0.846, 0.6397], ["O", "2a", 0.4811, 0.3592, 0.1103], ["N", "2a", 0.0199, 0.5163, 0.2512], ["N", "2a", 0.1789, 0.538, 0.1878], ["N", "2a", 0.3522, 0.6205, 0.245]], "relaxed_in": "r²SCAN+rVV10", "starting_structure": "a measured one from the Crystallography Open Database"}, "ground_state": {"method": "r²SCAN+rVV10", "program": "our DFT code", "energy_above_hull_meV_per_atom": 246, "magnetic_order": "none"}, "notes_on_the_results": {"notes": ["The remaining notes are on the crystal's structure and ground state.", "The crystal's relaxation moved far from the starting structure.", "Its volume ends 9% smaller and its cell's a ends 13% shorter than in the measured structure from which it began. The calculation leaves out thermal and zero-point expansion."]}, "run_times": {"this_property": ["Our DFT code, r²SCAN+rVV10 single point with density of states (62 atoms, 36 k-points, 324-point k-mesh for the density of states): 2.4 min on 16 vCPUs (AMD EPYC)."]}}